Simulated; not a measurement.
{"formula": "CuAl0.5Ga0.5Se2", "space_group": "I-42d", "property": "random alloy", "of": {"alloy": "CuAl1-xGaxSe2", "x": 0.5}, "method": {"name": "r²SCAN on a special quasirandom cell of 96 atoms, at 0 K and without the entropy of mixing; the gap is HSE06's without spin–orbit coupling, self-consistent on one k-point, plus what a dense mesh adds in the end members, and with degenerate band edges averaged", "program": "The DFT code, and icet 4.0 for the arrangement", "known_error": "In our tests on 14 alloys of tetrahedral semiconductors, the gap (with spin–orbit coupling, where that was calculated) was on average 0.2 eV narrower than the measured one (mostly at low temperature); outside the nitrides the bowing was on average 0.1 eV off, and usually too small; and six alloys' interaction parameters lay on average 0.03 eV from those fitted to phase diagrams, usually above."}, "notes": ["The gap with spin–orbit coupling is HSE06's, less the 0.02 eV that the coupling takes from the end members' gaps in r²SCAN, in proportion.", "The distances are means over each shared site's 4 nearest atoms.", "The formation energy is relative to fcc Cu, α-Ga, fcc Al and trigonal Se."], "structure": {"cell": {"a": 5.602, "c": 11.07}, "sites": [["Cu", "4a", 0, 0, 0], [{"Al": 0.5, "Ga": 0.5}, "4b", 0, 0, 0.5], ["Se", "8d", 0.2494, 0.25, 0.125]], "relaxed_in": "r²SCAN", "starting_structure": "one between the relaxed CuAlSe2 and CuGaSe2, both begun in the structure of CuAlSe2, which is a measured one from the Crystallography Open Database"}, "values": {"band_gap_eV": 1.75, "band_gap_with_spin_orbit_eV": 1.73, "gap_type": "direct", "valence_top_at": "Γ", "conduction_bottom_at": "Γ", "bowing_at_this_x_eV": 0.26, "end_members_gaps_in_this_structure_eV": {"CuAlSe2": 2.28, "CuGaSe2": 1.35}, "mixing_energy_meV_per_atom": 0.7, "interaction_parameter_eV_per_shared_site": 0.012, "formation_energy_eV_per_atom": -0.663, "density_g_per_cm3": 5.16, "volume_Å3_per_atom": 21.71, "volume_above_vegards_law_percent": 0.0, "mean_nearest_neighbour_distances_Å": {"Al–Se": 2.41, "Ga–Se": 2.43}}, "measured": ["Measured on undoped CuAl0.5Ga0.5Se2 (alloy): band gap 2.21 eV (single crystal, 10 K, from A exciton series, wavelength-modulated reflectivity)."], "ground_state": {"method": "r²SCAN", "program": "dft", "energy_above_hull_meV_per_atom": 1}, "notes_on_the_results": {"notes": ["The structure is the supercell's average, in CuAlSe2's symmetry, and the atoms lie up to 0.02 Å from its sites. A learned potential took the relaxation's first steps, and DFT finished it.", "Another structure of this formula, one from the Materials Project in space group I-4, lies 1 meV per atom above the crystal, which counts as a tie, and has nearly the same volume."]}, "run_times": {"this_property": ["r²SCAN single point, 2 runs (8 atoms): 6 s (245 k-points) and 9 s (75 k-points, spin-polarised) on 4 vCPUs.", "r²SCAN relaxation (8 atoms, 75 k-points, 4 steps): 11 s on 4 vCPUs (Intel Xeon Platinum 8488C).", "r²SCAN single point with band energies, 2 runs (8 atoms, 75 k-points): 7 s (bands at 38 k-points) and 8 s (bands at 11 k-points) on 4 vCPUs.", "The learned potential PET-MAD, first guess at the structure, which DFT may not use (8 atoms): 14 s on 4 vCPUs (AMD EPYC).", "r²SCAN single point, 5 runs (8 atoms): from 12 s (75 k-points, spin-polarised) to 15 s (96 k-points) on 4 vCPUs (AMD EPYC), summing to 70 s.", "r²SCAN relaxation (8 atoms, 5×5×5 k-mesh, 5 steps): 17 s on 4 vCPUs (AMD EPYC).", "r²SCAN relaxation (96 atoms, 2×2×2 k-mesh, 4 steps): 2.4 min on 16 vCPUs (AMD EPYC).", "r²SCAN single point with band energies, 4 runs (8 atoms): from 9 s (147 k-points, bands at 3 k-points) to 25 s (147 k-points, bands at 90 k-points) on 4 vCPUs (AMD EPYC), summing to 52 s.", "r²SCAN single point with band energies (96 atoms, 1 k-point, bands at 1 k-point): 26 s on 16 vCPUs (AMD EPYC).", "The learned potential PET-MAD, relaxations of the shaken end members, with the choice of their supercell (96 atoms): 55 s on 4 vCPUs (AMD EPYC).", "HSE06 single point with band energies, 4 runs (8 atoms, bands at 2 k-points): from 17 s (12 k-points) to 24 s (5×5×5 k-mesh) on 16 vCPUs (AMD EPYC), summing to 87 s.", "icet and the learned potential PET-MAD, search for a special quasirandom structure, and its relaxation to start DFT from (96 atoms): 46 s on 4 vCPUs (AMD EPYC).", "r²SCAN+SOC single point with band energies, 2 runs (8 atoms, 12 k-points, bands at 2 k-points): 22 to 24 s each on 4 vCPUs (AMD EPYC).", "HSE06 single point with unfolded bands (96 atoms, 1 k-point, bands at 1 k-point): 17 min on 32 vCPUs (AMD EPYC).", "Together these used 10 vCPU-hours.", "Its runs, timed or not, include those on its pure end members."]}}